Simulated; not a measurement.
{"formula": "C12H19BO4", "space_group": "P-1", "property": "relaxed structure and formation energy", "method": {"name": "r²SCAN+rVV10", "program": "dft", "known_error": "On molecular and organic crystals with hydrogen in our tests, none with a Hubbard U, it put 14 formation energies 0.1 eV per atom below their measured enthalpies, and made volumes 5% too small, on average. Its competing phases and elements may have used any of our builds. Put on one zero, their energies agreed within 0.13 meV per atom in nine of ten, but about one magnetic run in fifty ended in another state."}, "notes": ["The hull is built from a list of measured and predicted phases of these elements, in the same method. Most of those were relaxed by a learned potential and then loosely by DFT, which in a few left the potential's cell as it was.", "The formation energy leaves out zero-point energy, which matters with so much hydrogen.", "The cohesive energy is relative to free atoms, and not to free molecules.", "An organic compound can lie far above the hull and still keep, since its bonds change only over high barriers.", "The groups are judged by their atoms' distances, and leave out bonds to metals.", "A label such as C1 counts that element's sites, in the structure's order.", "The formation energy is relative to graphite, H₂ molecules, α-rhombohedral B and O₂ molecules.", "Our list of phases has no other structure of this formula, so none was compared.", "In a crystal of molecules, the gap in r²SCAN+rVV10 was typically 35 to 45% narrower than by G₀W₀ in our tests."], "values": {"formation_energy_eV_per_atom": -0.387, "energy_above_hull_meV_per_atom": 144, "cohesive_energy_eV_per_atom": 4.68, "band_gap_eV": 3.7, "gap_is_direct": true, "least_direct_gap_eV": 3.7, "density_g_per_cm3": 1.32, "volume_Å3_per_atom": 8.35, "magnetic_order": "none", "covalent_groups_of_non_metals_per_formula_unit": {"C12H19BO4": 1}, "dimensions_of_bonding": 0, "is_polar": false, "nearest_neighbours_Å": {"H–O": 0.97, "C–H": 1.08, "C–O": 1.35, "B–O": 1.36, "C–C": 1.38}, "neighbours": {"C1 and C10": "2 H at 1.09 to 1.10 Å (109° apart), 1 O at 1.43 to 1.44 Å and 1 C at 1.51 Å (O–C–C 107 to 108°)", "C2 and C12": "2 H at 1.09 to 1.10 Å (107 to 108° apart) and 2 C at 1.51 to 1.52 Å (C–C–C 111 to 112°)", "C3 and C8": "1 O at 1.35 to 1.36 Å and 2 C at 1.40 to 1.41 Å", "C4 and C11": "3 H at 1.09 Å and 1 C at 1.52 Å", "C5, C6 and C7": "1 H at 1.08 to 1.09 Å and 2 C at 1.38 to 1.40 Å (C–C–C 118 to 123°)", "C9": "2 C at 1.40 and 1.41 Å (117° apart) and 1 B at 1.56 Å", "H1, H2, H3, H4, H5, H6, H7, H8, H9, H10, H11, H12, H13, H14, H15, H17 and H19": "1 C at 1.08 to 1.10 Å", "H16 and H18": "1 O at 0.97 to 0.98 Å, facing 1 O at 1.77 to 1.82 Å (O–H···O 142 to 176°)", "B": "2 O at 1.36 and 1.39 Å (119° apart) and 1 C at 1.56 Å", "O1 and O2": "2 C at 1.35 to 1.44 Å (119° apart)", "O3 and O4": "1 H at 0.97 to 0.98 Å and 1 B at 1.36 to 1.39 Å"}, "lowest_mixture_of_other_formulas": [{"formula": "CH4", "space_group": "I-43m", "share_of_atoms": 0.486, "formation_energy_eV_per_atom": -0.258, "structure_is_from": "the Materials Project"}, {"formula": "C", "share_of_atoms": 0.236}, {"formula": "H3BO3", "space_group": "P3_2", "share_of_atoms": 0.194, "formation_energy_eV_per_atom": -1.633, "structure_is_from": "the Materials Project"}, {"formula": "H2O", "space_group": "R-3", "share_of_atoms": 0.083, "formation_energy_eV_per_atom": -1.067, "structure_is_from": "the Materials Project"}], "energy_above_that_mixture_meV_per_atom": 144}, "structure": {"cell": {"a": 7.768, "b": 8.607, "c": 9.205, "alpha": 101.93, "beta": 91.5, "gamma": 92.46}, "sites": [["C", "2i", 0.0083, 0.2048, 0.2125], ["C", "2i", 0.1, 0.7031, 0.8757], ["C", "2i", 0.1171, 0.2397, 0.4642], ["C", "2i", 0.1395, 0.7959, 0.0333], ["C", "2i", 0.1311, 0.3388, 0.6055], ["C", "2i", 0.1846, 0.0892, 0.438], ["C", "2i", 0.2115, 0.2851, 0.7199], ["C", "2i", 0.263, 0.0382, 0.557], ["C", "2i", 0.2797, 0.1343, 0.7008], ["C", "2i", 0.3082, 0.7829, 0.3991], ["C", "2i", 0.3768, 0.5096, 0.2671], ["C", "2i", 0.3821, 0.6279, 0.4154], ["H", "2i", 0.0212, 0.8215, 0.0935], ["H", "2i", 0.0314, 0.5898, 0.8782], ["H", "2i", 0.0573, 0.9091, 0.7821], ["H", "2i", 0.0768, 0.4546, 0.6214], ["H", "2i", 0.1339, 0.1819, 0.1627], ["H", "2i", 0.1729, 0.0127, 0.329], ["H", "2i", 0.1713, 0.7665, 0.3656], ["H", "2i", 0.2105, 0.9084, 0.0336], ["H", "2i", 0.2189, 0.7274, 0.094], ["H", "2i", 0.22, 0.6747, 0.8184], ["H", "2i", 0.2232, 0.3616, 0.8297], ["H", "2i", 0.245, 0.4851, 0.2212], ["H", "2i", 0.3086, 0.5791, 0.497], ["H", "2i", 0.3775, 0.8348, 0.3172], ["H", "2i", 0.4267, 0.3964, 0.28], ["H", "2i", 0.4421, 0.1428, 0.046], ["H", "2i", 0.4544, 0.5539, 0.1855], ["H", "2i", 0.4373, 0.8827, 0.7154], ["H", "2i", 0.4846, 0.3486, 0.5413], ["B", "2i", 0.3732, 0.0839, 0.834], ["O", "2i", 0.0327, 0.2994, 0.3596], ["O", "2i", 0.327, 0.8907, 0.5408], ["O", "2i", 0.3787, 0.1835, 0.9695], ["O", "2i", 0.4533, 0.9409, 0.8177]], "relaxed_in": "r²SCAN+rVV10", "before_relaxation": {"source": "a measured one from the Crystallography Open Database", "space_group": "P-1", "cell": {"a": 7.963, "b": 8.801, "c": 9.318, "alpha": 101.58, "beta": 91.92, "gamma": 90.83}, "sites": [["C", "2i", 0.0098, 0.2053, 0.2158], ["C", "2i", 0.0952, 0.7026, 0.8734], ["C", "2i", 0.1176, 0.2385, 0.4659], ["C", "2i", 0.1307, 0.7944, 0.0291], ["C", "2i", 0.1322, 0.3356, 0.6037], ["C", "2i", 0.1831, 0.0904, 0.4409], ["C", "2i", 0.2122, 0.2816, 0.7171], ["C", "2i", 0.262, 0.0393, 0.5584], ["C", "2i", 0.2797, 0.1326, 0.6996], ["C", "2i", 0.3071, 0.7872, 0.4029], ["C", "2i", 0.3753, 0.5187, 0.2733], ["C", "2i", 0.3826, 0.6353, 0.4193], ["H", "2i", 0.0242, 0.819, 0.0774], ["H", "2i", 0.035, 0.6044, 0.8774], ["H", "2i", 0.0487, 0.8935, 0.7796], ["H", "2i", 0.088, 0.437, 0.6195], ["H", "2i", 0.1197, 0.1815, 0.1708], ["H", "2i", 0.1745, 0.0254, 0.3462], ["H", "2i", 0.1865, 0.7718, 0.3733], ["H", "2i", 0.1919, 0.8908, 0.0254], ["H", "2i", 0.1987, 0.7322, 0.0844], ["H", "2i", 0.2029, 0.6763, 0.8253], ["H", "2i", 0.2219, 0.3482, 0.811], ["H", "2i", 0.2579, 0.4992, 0.2386], ["H", "2i", 0.3206, 0.592, 0.4928], ["H", "2i", 0.3652, 0.8297, 0.3269], ["H", "2i", 0.4253, 0.4213, 0.2869], ["H", "2i", 0.4288, 0.1387, 0.0265], ["H", "2i", 0.4379, 0.5609, 0.2009], ["H", "2i", 0.44, 0.8925, 0.7311], ["H", "2i", 0.4989, 0.3466, 0.5448], ["B", "2i", 0.3728, 0.0816, 0.8331], ["O", "2i", 0.0334, 0.2999, 0.3608], ["O", "2i", 0.3269, 0.8928, 0.5428], ["O", "2i", 0.3757, 0.179, 0.9647], ["O", "2i", 0.453, 0.9417, 0.818]]}}, "measured": ["Measured at 100 K: a = 7.963 Å, b = 8.801 Å, c = 9.318 Å, α = 101.58°, β = 91.92° and γ = 90.83° (Dabrowski et al., Acta Crystallographica E, 2011; COD 2233043). The relaxed volume is 6.0% smaller. In the measured cell, the relaxed fractional coordinates put every atom but H within 0.09 Å of its measured place, and every H within 0.22 Å. A measured place of H is often rough, above all where it was found with X-rays, which hardly see H and put it too near the atom that it is bonded to."], "notes_on_the_results": {"notes": ["DFT reaches this structure both by itself and after a learned potential has taken the relaxation's first steps. No distortion of lower symmetry was looked for, except any that an order of spins or orbitals brings, so the crystal may be unstable against one.", "Its volume ends 6% smaller than in the measured structure from which it began. The calculation leaves out thermal and zero-point expansion.", "The strongest bonds, judged by their lengths, form separate C₁₂H₁₉BO₄ groups, and the shortest contact between those is H–O at 1.77 Å. Between atoms other than H it is O–O at 2.75 Å.", "No moments survive from a start with parallel spins.", "The band gap is direct, at the zone-boundary point k = (0.5, −0.5, 0). Here k is in the reciprocal axes of the conventional cell."]}, "run_times": {"relaxation_and_ground_state": ["The learned potential PET-MAD, first guess at the structure, which DFT may not use (72 atoms): 34 s on 4 vCPUs (Intel Xeon).", "r²SCAN+rVV10 single point, 2 runs (72 atoms, 18 k-points, spin-polarised): 15 to 24 s each on 16 vCPUs (Intel Xeon).", "r²SCAN+rVV10 relaxation, 4 runs (72 atoms): from 13 s (18 k-points, 2 steps) to 48 s (18 k-points, 14 steps) on 16 vCPUs (Intel Xeon), summing to 2.0 min.", "r²SCAN+rVV10 single point with band energies, 3 runs (72 atoms, 18 k-points): from 13 s (bands at 15 k-points) to 41 s (bands at 78 k-points) on 16 vCPUs (Intel Xeon), summing to 84 s.", "Together these used 67 vCPU-minutes."]}}